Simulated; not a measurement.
{"formula": "C8H12CuN6O4", "space_group": "P-1", "property": "orbital make-up of the electronic states", "method": {"name": "r²SCAN+rVV10, with Löwdin's projections of the states", "program": "our DFT code", "known_error": "In our tests on 61 crystals, our DFT code and VASP agreed within 0.05 eV on a centre and 1 point on a share nine times in ten, but another choice of orbitals often changes a share by 10 to 60% of itself, and typically moves a centre by 0.1 eV, or by 0.3 for an early metal's d and 0.7 for a metal's p."}, "notes": ["Our DFT code projects the states on free atoms' orbitals, made orthogonal by Löwdin's method, and our own script averages over energy, so counts and shares are approximate.", "A shell's centre is the mean energy of the middle 80% of its filled states, over all its element's atoms, and its marks are the means around their 10% and 90% points. Its count includes its share of the bonds, so a formally empty shell has one too.", "Energies are from the valence-band top, and states are counted down to −12 eV. A shell may have gaps between its marks, so its centre is a mean and needn't be a level. Weight in a distant band can pull a mark far out, and the centre too.", "The shares of the highest filled and the lowest empty state are means over any states that are degenerate with them. Those within 0.3 eV can differ, since a flatter band nearby can outweigh that state.", "The rest of the states lies in shells that aren't named, such as most elements' outer s, or in no orbital, as between the atoms. Most metals' empty p shells aren't projected on, so their neighbours' counts and shares take in part of that weight.", "The remaining notes are on the crystal's structure and ground state.", "Without a U, the gap in r²SCAN+rVV10 of a compound with moments on an open d shell can be several times too narrow.", "r²SCAN+rVV10 can choose the wrong magnetic order, or give one to a crystal that really has none."], "caution": "Some of these results are doubtful; see the notes after them.", "values": {"filled_shells": {"Cu 3d": {"electrons_per_atom": 9.3, "centre_eV": -2.29, "lower_mark_eV": -4.4, "upper_mark_eV": -1.1}, "C 2p": {"electrons_per_atom": 2.8, "centre_eV": -5.9, "lower_mark_eV": -10.1, "upper_mark_eV": -1.3}, "O 2p": {"electrons_per_atom": 4.5, "centre_eV": -4.73, "lower_mark_eV": -9.4, "upper_mark_eV": -1.1}, "N 2p": {"electrons_per_atom": 3.1, "centre_eV": -5.95, "lower_mark_eV": -10.0, "upper_mark_eV": -2.0}, "H 1s": {"electrons_per_atom": 0.7, "centre_eV": -6.78, "lower_mark_eV": -10.3, "upper_mark_eV": -4.5}}, "shares_within_0.3_eV_of_the_valence_band_top_percent": {"O 2p": 36, "Cu 3d": 24, "N 2p": 22, "C 2p": 2, "H 1s": 1, "the rest": 14}, "shares_within_0.3_eV_of_the_conduction_band_bottom_percent": {"Cu 3d": 54, "O 2p": 21, "N 2p": 13, "C 2p": 1, "H 1s": 1, "the rest": 10}, "shares_of_the_highest_filled_state_percent": {"O 2p": 36, "N 2p": 23, "Cu 3d": 23, "C 2p": 2, "H 1s": 1, "the rest": 15}, "shares_of_the_lowest_empty_state_percent": {"Cu 3d": 55, "O 2p": 21, "N 2p": 13, "C 2p": 1, "H 1s": 1, "the rest": 10}, "other_spins_edge_below_the_valence_band_top_eV": 0.68, "other_spins_edge_above_the_conduction_band_bottom_eV": 0.89, "top_and_bottom_have_opposite_spins": true}, "structure": {"cell": {"a": 7.758, "b": 8.122, "c": 9.757, "alpha": 83.43, "beta": 77.97, "gamma": 78.54}, "sites": [["Cu", "2i", 0.1849, 0.4224, 0.365], ["C", "2i", 0.0718, 0.4045, 0.8133], ["C", "2i", 0.0833, 0.7308, 0.011], ["C", "2i", 0.1936, 0.6481, 0.0986], ["C", "2i", 0.207, 0.1299, 0.5843], ["C", "2i", 0.2463, 0.2399, 0.9864], ["C", "2i", 0.32, 0.0461, 0.6694], ["C", "2i", 0.3767, 0.9201, 0.2931], ["C", "2i", 0.4403, 0.2501, 0.5416], ["O", "2i", 0.0089, 0.8114, 0.6932], ["O", "2i", 0.0638, 0.6218, 0.5499], ["O", "2i", 0.4187, 0.5056, 0.3082], ["O", "2i", 0.4982, 0.2985, 0.1804], ["N", "2i", 0.0839, 0.3045, 0.9316], ["N", "2i", 0.0954, 0.5638, 0.2086], ["N", "2i", 0.1179, 0.7379, 0.5999], ["N", "2i", 0.2838, 0.257, 0.5042], ["N", "2i", 0.4596, 0.5801, 0.7788], ["N", "2i", 0.4666, 0.1245, 0.6414], ["H", "2i", 0.0784, 0.1062, 0.5758], ["H", "2i", 0.1077, 0.8049, 0.9125], ["H", "2i", 0.185, 0.4513, 0.7485], ["H", "2i", 0.2192, 0.251, 0.0992], ["H", "2i", 0.294, 0.1078, 0.9647], ["H", "2i", 0.2737, 0.8528, 0.3526], ["H", "2i", 0.3132, 0.937, 0.7427], ["H", "2i", 0.3353, 0.6413, 0.0877], ["H", "2i", 0.3283, 0.0552, 0.2935], ["H", "2i", 0.347, 0.3149, 0.936], ["H", "2i", 0.4104, 0.8836, 0.1853], ["H", "2i", 0.4634, 0.6698, 0.5006]], "relaxed_in": "r²SCAN+rVV10", "starting_structure": "a measured one from the Crystallography Open Database"}, "ground_state": {"method": "r²SCAN+rVV10", "program": "our DFT code", "energy_above_hull_meV_per_atom": 384, "magnetic_order": "ferromagnetic", "kind_of_order_is_decided_in_this_method": false}, "notes_on_the_results": {"notes": ["What a shell has below the lowest energy that is counted, as in the 2s bands of N, O and F, is left out, so its count can be short. That limit may run through a band here, so the marks and centres of C 2p and H 1s may depend on it.", "The remaining notes are on the crystal's structure and ground state.", "Its volume ends 8% smaller than in the measured structure from which it began. The calculation leaves out thermal and zero-point expansion.", "The magnetic order is undecided, since the lowest states are too close to rank with confidence.", "The gap depends on the order: in r²SCAN+rVV10 and on the same k-points, another state, with opposed spins and no net moment, has a gap that is 0.09 eV wider."]}, "run_times": {"this_property": ["Our DFT code, r²SCAN+rVV10 single point with density of states (62 atoms, 48 k-points, 336-point k-mesh for the density of states, spin-polarised): 27 min on 16 vCPUs (Intel Xeon)."]}}